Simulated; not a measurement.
{"property": "adsorption energy", "adsorbate": "F", "adsorbate_name": "fluorine atom", "adsorbate_formula": "F", "surface": "bare IrO₂(110)", "series": ["Adsorption of single atoms on bare IrO₂(110), changing the element", "Adsorption of the radicals CH3, NH2, OH and F on bare IrO₂(110), changing the element", "Adsorption of F on the bare (110) faces of rutile oxides, changing the metal"], "definition": "The energy of the slab with one adsorbate, less those of the relaxed clean slab and the free adsorbate, so that a negative one means binding. It has no zero-point, thermal or spin–orbit term.", "method": "Plane-wave PAW DFT in our DFT code, with a dipole correction and Gaussian smearing of 0.2 eV, extrapolated to none. r²SCAN+rVV10 relaxed the slabs at a cutoff of 570 eV with a shifted 2×2 mesh, and their energies are single points with a Γ-centred 3×3 mesh. rev-vdW-DF2, vdW-DF2 and RPBE each relaxed the lowest structure and its references again, with no search of its own (so a looser form may be lower in it) and with the slab scaled to its own lattice, at 510 eV (570 for vdW-DF2). VASP 6.6.1 repeated the main single points at 600 eV, from two starts of the spins and with a free moment. Its slabs had real-space projectors, and each of their starts began with a rough run in RPBE. The free adsorbate is in a box, at Γ with 0.01 eV of smearing. Our DFT code's cutoffs are the middle of a smooth edge, and its single points have its search for lower electronic states. The slab's runs have no spin, and that with the adsorbate was tested for a magnetic state.", "slab": "The slab was cut from the bulk crystal, with 3 trilayers. The lowest is held at the bulk's places. Its cell has 72 O and 36 Ir, and one adsorbate on one side, which is 0.83 per nm².", "search": "The learned potential PET-MAD with D3 and another learned potential proposed poses from 128 starts and 8 further moves. DFT took a few steps in 7 trials, and went on to relax 3. The search didn't look for reactions with the surface or for sites beneath it, which may lie lower. Starts were put in contact, so a barrier may lie between the gas and a structure here.", "known_errors": "Against 5 measured energies of small molecules on RuO₂, IrO₂ and TiN, r²SCAN+rVV10 failed our check. It missed them by 0.47 eV on average (41% of their mean), mostly binding too strongly. The other methods' errors in the energies were 31% in rev-vdW-DF2, 17% in vdW-DF2 and 36% in RPBE. None of those adsorbates had F. Against the RPA on its own structures, on Cu, Ru, Mo and TiN, r²SCAN+rVV10 bound molecules more strongly by 0.42 eV on average (44%, in 38 cases), and atoms and radicals by 0.45 eV (12%, in 17). rev-vdW-DF2 did so by 21% and 13%. In 70 random cases, two searches that were at least as thorough as this one differed by over 0.05 eV in five (by up to 1.2 eV, or about 50%), and in a sixth only one of them found a minimum with the molecule whole. So a lower structure is missed in a few per cent or more. In 25 cases, 1.3 to 2 times the area moved the energy by 0.02 eV on average (1%), and 0.19 at most. On ten metallic faces two more held layers moved CO's and O's energies by 0.06 eV on average (2%), and by 0.13 at most.", "notes": ["This thin slab shears by about 0.2 Å across its rows, which a thick one may not."], "adsorption_energy_eV": {"r²SCAN+rVV10": -4.28, "rev-vdW-DF2": -4.41, "vdW-DF2": -3.97, "RPBE": -3.89, "r²SCAN+rVV10 in VASP": -4.26}, "agreement": "The 4 functionals agree on the sign. They span 0.52 eV, or 12% of r²SCAN+rVV10's value.", "the_same_from_half_of_F2_eV": {"r²SCAN+rVV10": -3.42, "rev-vdW-DF2": -3.23, "vdW-DF2": -3.06, "RPBE": -2.91, "r²SCAN+rVV10 in VASP": -3.42}, "in_r²SCAN+rVV10": {"geometry": {"about": "A bond here is a distance within 0.4 Å of the sum of two covalent radii, or 0.3 Å with H.", "binding": "It is bonded to 1 Ir of the surface.", "bonds_to_the_surface": {"adsorbate F to surface Ir (which had 5 O among its neighbours)": {"ang": [1.9], "bond_index_ICOBI": [0.51]}}, "height_of_its_lowest_F_over_the_outermost_O_ang": 0.71, "largest_move_in_the_slab_but_for_H_ang": {"O": 0.15}, "shortest_distance_to_its_periodic_images_ang": 11.4}, "parts_of_the_energy_eV": {"straining_the_slab": 0.14, "joining_the_two_in_those_shapes": -4.42}, "rVV10's_term_within_the_whole_eV": -0.09, "bader_charges_e": {"net_on_the_adsorbate's_atoms": -0.58, "at_its_closest_bonds_before_and_after": {"surface Ir (which had 5 O among its neighbours)": [1.64, 1.95]}}, "work_function_clean_and_covered_eV": [6.08, 6.53], "d_band_centre_of_the_clean_site_from_the_fermi_level_eV": {"Ir": -1.92}, "moments_muB": {"free_adsorbate": 1.0, "clean_slab": 0.0, "slab_with_the_adsorbate": 0.0, "of_which_on_the_adsorbate_by_hirshfeld": 0.0}, "vibrations": {"about": "Harmonic and unscaled. The slab is fixed. Modes against the surface are rough, and those under 100 cm⁻¹ aren't listed.", "adsorbed_per_cm": [592, 193, 172], "change_of_zero_point_energy_on_adsorption_eV": 0.06}, "other_relaxed_structures": [{"binding": "It is bonded to 2 Ir of the surface. Within the slab 2 Ir–O bonds opened and 1 Ir–O bond formed.", "closest_bonds": ["adsorbate F to surface Ir (which had 6 O among its neighbours), 2.08 Å", "adsorbate F to surface Ir (which had 6 O among its neighbours), 2.08 Å"], "energy_from_the_same_zero_eV": -3.61}], "structure": {"about": "In Å, from the slab's nearest atom, with z along the outward normal.", "cell_ang": [[11.395, 0.0, 0.0], [-4.374, 10.522, 0.0], [0.0, 0.0, 26.0]], "adsorbate": ["F -0.04 -0.06 1.90"], "nearest_atoms_of_the_slab": ["Ir 0.00 0.00 0.00", "O -1.99 -0.13 -0.03", "O 0.64 -1.88 -0.03", "O -0.64 1.88 0.04", "O 1.98 0.13 0.04", "O -1.77 -2.65 1.18", "O 1.78 2.67 1.19", "Ir -2.62 1.74 -0.06", "Ir 2.62 -1.75 -0.06", "O 0.06 0.09 -1.96"]}}, "as_the_other_functionals_relaxed_it": {"rev-vdW-DF2": {"lattice_longer_by_percent": 0.6, "bond_from_its_F_to_Ir_ang": 1.91}, "vdW-DF2": {"lattice_longer_by_percent": 3.3, "bond_from_its_F_to_Ir_ang": 1.95}, "RPBE": {"lattice_longer_by_percent": 1.7, "bond_from_its_F_to_Ir_ang": 1.93}}, "orbital_levels_from_the_vacuum_eV": {"about": "An empty level within 1.2 eV of the vacuum is left out.", "r²SCAN+rVV10": {"free_adsorbate": {"highest_filled": -10.74, "lowest_empty": -8.07}}}, "runs_below": "They are those on the slab with its adsorbate, and any that ran out of memory. The references' had like inputs, and are left out with their warnings. The first steps were stopped after six on purpose, which our DFT code can call a failure.", "run_times": ["relaxations with a learned potential, and not DFT (109 atoms): 4 s on one shared H100.", "search for poses with the learned potential PET-MAD-S 1.6.0 and D3 (109 atoms): 351 s on 16 vCPUs (AMD EPYC).", "r²SCAN+rVV10 first steps from several poses in our DFT code, 2 runs (109 atoms): 696 to 1,155 s each on 8 vCPUs (AMD EPYC).", "r²SCAN+rVV10 relaxation in our DFT code, 2 runs (109 atoms): 327 to 404 s each on 8 vCPUs (AMD EPYC).", "r²SCAN+rVV10 forces at displaced structures, for vibrations, in our DFT code (109 atoms): 665 s on 8 vCPUs (AMD EPYC).", "r²SCAN+rVV10 single point in our DFT code (109 atoms): 4,567 s on 16 vCPUs (AMD EPYC).", "r²SCAN+rVV10 single point in our DFT code (109 atoms): 720 s on 8 vCPUs (AMD EPYC).", "run in our DFT code that needed more memory: 406 s on 8 vCPUs (AMD EPYC).", "rev-vdW-DF2 relaxation in our DFT code (109 atoms): 215 s on 8 vCPUs (AMD EPYC).", "rev-vdW-DF2 single point in our DFT code (109 atoms): 158 s on 8 vCPUs (AMD EPYC).", "vdW-DF2 relaxation in our DFT code (109 atoms): 197 s on 8 vCPUs (AMD EPYC).", "vdW-DF2 single point in our DFT code (109 atoms): 62 s on 16 vCPUs (AMD EPYC).", "RPBE relaxation in our DFT code (109 atoms): 192 s on 8 vCPUs (AMD EPYC).", "RPBE single point in our DFT code (109 atoms): 140 s on 8 vCPUs (AMD EPYC)."]}